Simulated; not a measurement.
{"formula": "CsRb2FeCl5", "space_group": "I4/mcm", "property": "Bader charges", "method": {"name": "r²SCAN+U+rVV10 (U = 2.5 eV on Fe), with Bader's analysis of the density", "program": "our DFT code", "known_error": "In our tests on over 100 crystals, our DFT code's and VASP's mean charges of an element differed by 0.01 e in the median, and by about 0.3 e at most, in perchlorates, where our DFT code's match a calculation with all the electrons."}, "notes": ["Sites are numbered by element in the order of the structure's list, and are given only where an element's atoms differ by 0.05 e or more.", "A Bader charge is not an oxidation state: in a salt it's usually smaller, and in an alloy it also counts how the atoms share the space.", "Our own script averages the atoms' charges, and gives any maximum of the density on a bond between two like atoms of a non-metal or metalloid to those atoms.", "The remaining notes are on the crystal's structure and ground state.", "In our tests on five chlorides and bromides, the gap in r²SCAN with a U was up to 1.5 eV too narrow.", "r²SCAN+U+rVV10 can choose the wrong magnetic order, or give one to a crystal that really has none."], "caution": "The crystal's structure or ground state is in some doubt; see the notes after the results.", "values": {"mean_charges_e": {"Cs": 0.87, "Rb": 0.86, "Fe": 1.3, "Cl": -0.78}, "charges_of_unlike_sites_e": {"Cl1": -0.85, "Cl2": -0.76}, "mean_basin_volumes_Å3": {"Cs": 37.7, "Rb": 26.8, "Fe": 13.5, "Cl": 34.3}}, "structure": {"cell": {"a": 8.741, "c": 14.468}, "sites": [["Cs", "4a", 0, 0, 0.25], ["Rb", "8h", 0.1611, 0.6611, 0], ["Fe", "4b", 0, 0.5, 0.25], ["Cl", "4c", 0, 0, 0], ["Cl", "16l", 0.1445, 0.6445, 0.3512]], "relaxed_in": "r²SCAN+U+rVV10 (U = 2.5 eV on Fe)", "starting_structure": "a calculated one from the Alexandria database"}, "ground_state": {"method": "r²SCAN+U+rVV10", "program": "our DFT code", "energy_above_hull_meV_per_atom": 6, "magnetic_order": "antiferromagnetic", "kind_of_order_is_decided_in_this_method": false}, "notes_on_the_results": {"notes": ["The remaining notes are on the crystal's structure and ground state.", "The magnetic order is undecided, since the lowest states are too close to rank with confidence.", "The gap depends on the order: in r²SCAN+U+rVV10 and on the same k-points, another state, with a net moment of 4.0 μB per formula unit, has a gap that is 0.08 eV narrower."]}, "run_times": {"this_property": ["Our DFT code, r²SCAN+U+rVV10 single point with Bader charges (18 atoms, 75 k-points, spin-polarised): 64 s on 16 vCPUs (Intel Xeon)."]}}